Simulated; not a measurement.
{"formula": "K2SrCdI6", "space_group": "R3", "property": "electric field gradients and quadrupole couplings", "method": {"name": "r²SCAN+rVV10", "program": "dft", "known_error": "In our tests on 74 crystals, 83 quadrupole couplings of various elements lay typically 10% from the measured ones, and within 25% four times in five, though small ones can be far off."}, "notes": ["The gradients are for atoms at rest. Vzz is the tensor's principal value of largest size. A coupling is the size of eQVzz/h, for the isotope's tabulated quadrupole moment Q (Stone, IAEA, INDC(NDS)-0833, 2021). A site's number counts its element's sites in the structure's order.", "Spin–orbit coupling is left out, which can move the gradients at and beside I. In our tests it moved some heavy elements' by next to nothing, and Bi's in Bi₂Se₃ by over half.", "The remaining notes are on the crystal's structure and ground state.", "The gap of a halide in r²SCAN+rVV10 is typically 25 to 35% too narrow, by our tests.", "With spin–orbit coupling a gap in r²SCAN+rVV10 is usually too narrow, so it needn't be nearer the real one than the gap without."], "values": {"sites": {"K1": {"Vzz_1e21_V_per_m2": 0.99, "asymmetry": 0.0, "isotope": "39K", "quadrupole_coupling_size_MHz": 1.45, "highest_NQR_line_MHz": 0.724}, "K2": {"Vzz_1e21_V_per_m2": 0.63, "asymmetry": 0.0, "isotope": "39K", "quadrupole_coupling_size_MHz": 0.914, "highest_NQR_line_MHz": 0.457}, "Sr": {"Vzz_1e21_V_per_m2": 0.69, "asymmetry": 0.0, "isotope": "87Sr", "quadrupole_coupling_size_MHz": 5.1, "highest_NQR_line_MHz": 0.85}, "Cd": {"Vzz_1e21_V_per_m2": 0.34, "asymmetry": 0.0}, "I1": {"Vzz_1e21_V_per_m2": 26.3, "asymmetry": 0.18, "Vzz_axis": "towards a neighbouring Cd", "isotope": "127I", "quadrupole_coupling_size_MHz": 438, "highest_NQR_line_MHz": 130}, "I2": {"Vzz_1e21_V_per_m2": 23.0, "asymmetry": 0.16, "Vzz_axis": "towards a neighbouring Cd", "isotope": "127I", "quadrupole_coupling_size_MHz": 382, "highest_NQR_line_MHz": 114}}}, "structure": {"cell": {"a": 8.412, "c": 21.031}, "sites": [["K", "3a", 0, 0, 0], ["K", "3a", 0, 0, 0.4979], ["Sr", "3a", 0, 0, 0.2117], ["Cd", "3a", 0, 0, 0.7104], ["I", "9b", 0.0093, 0.4013, 0.4528], ["I", "9b", 0.0728, 0.7147, 0.291]], "relaxed_in": "r²SCAN+rVV10", "starting_structure": "a calculated one from the Alexandria database"}, "ground_state": {"method": "r²SCAN+rVV10", "program": "dft", "energy_above_hull_meV_per_atom": 55, "magnetic_order": "none"}, "notes_on_the_results": {"notes": ["By Löwdin's projections, I1's p orbital along the axis of Vzz holds 1.77 electrons, and the two across it 1.90 each on average; I2's p orbital along the axis of Vzz holds 1.78 electrons, and the two across it 1.90 each on average. These counts move charge from anions to cations, so they compare only between sites with like neighbours, and to about 0.03 electron. In our tests an imbalance of under 0.2 electron followed the gradient poorly."]}, "run_times": {"this_property": ["r²SCAN+rVV10 single point with electric field gradients (10 atoms, 98 k-points): 67 s on 4 vCPUs (Intel Xeon).", "r²SCAN+rVV10 single point (10 atoms, 98 k-points): 96 s on 4 vCPUs (Intel Xeon).", "Together these used 11 vCPU-minutes."]}}